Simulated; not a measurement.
{"formula": "AmHf(BO3)2", "space_group": "R-3c", "property": "magnetic ground state among collinear orders", "method": {"name": "r²SCAN", "program": "dft", "known_error": "On compounds of Ce, Yb and the actinides in our tests, it told rightly whether a magnet has a net moment or is an antiferromagnet in 29 of 41, and gave moments to 30 of 43 that have no magnetic order."}, "notes": ["The moments are spins alone, and a site's is that within a sphere whose radius is about 0.4 of its atom's shortest bond.", "The values with spin–orbit coupling rest on a further run, with no atom moved and the spins started along c. All the others leave it out.", "Nearly all the compounds of Am from which the hull is built are copies of like elements' compounds, so a missing competing phase is likelier than usual.", "A partly filled 5f shell has several states in r²SCAN, and a calculation can end in one that is up to 0.1 eV per atom above the lowest, with another gap and another ranking of the magnetic orders. In our tests against measurement, r²SCAN bound trivalent americium too weakly, by about 0.8 eV for each Am atom, and tetravalent by 0.4. So it can make americium divalent where it really isn't.", "The moments on americium are the spins alone, without the orbital moment. In trivalent americium, the usual kind, the orbital moment cancels the spin, so americium may really have no moment.", "r²SCAN puts the filled 5f levels of americium too high and the empty ones too low, so the real gap may be much wider than r²SCAN's, as it was by 1.5 to 2 eV in our tests of three dioxides.", "With spin–orbit coupling a gap in r²SCAN is usually too narrow, so it needn't be nearer the real one than the gap without."], "caution": "Some of these results are doubtful; see the notes after them.", "structure": {"cell": {"a": 5.036, "c": 33.281}, "sites": [["Am", "6a", 0, 0, 0.25], ["Hf", "6b", 0, 0, 0], ["B", "12c", 0, 0, 0.1303], ["O", "36f", 0.0366, 0.4265, 0.2964]], "relaxed_in": "r²SCAN", "starting_structure": "a guess, made by putting other elements into another crystal's structure, with its cell estimated from like compounds, by learned potentials and a fit to DFT's volumes"}, "values": {"magnetic_order": "ferromagnetic", "kind_of_order_is_decided_in_this_method": false, "net_moment_μB_per_formula_unit": 7.0, "magnetisation_T": 0.67, "site_moments_μB": {"Am": 6.34}, "with_spin_orbit": {"sizes_of_spin_moments_μB": {"Am": 6.16}, "net_spin_moment_μB_per_formula_unit": 6.87}, "without_it_on_the_same_k_points": {"sizes_of_spin_moments_μB": {"Am": 6.34}, "net_spin_moment_μB_per_formula_unit": 7.0}, "list_of_orders": [{"order": "parallel spins", "energy_meV_per_magnetic_atom": 0}, {"order": "spins opposed in none of the Am–Am pairs at 5.04 Å and half at 6.26 Å", "energy_meV_per_magnetic_atom": 0.1}, {"order": "spins opposed in none of the Am–Am pairs at 5.04 Å and all at 6.26 Å", "energy_meV_per_magnetic_atom": 0.2}, {"order": "spins opposed in 2/3 of the Am–Am pairs at 5.04 Å and 2/3 at 6.26 Å", "energy_meV_per_magnetic_atom": 0.3}]}, "ground_state": {"method": "r²SCAN", "program": "dft", "energy_above_hull_meV_per_atom": 18}, "notes_on_the_results": {"notes": ["By their coarse meshes of k-points, the list's energies can be several meV off.", "The lowest orders that were compared lie within 1 meV per magnetic atom of each other, so in this method the crystal would order only below about 10 K, if at all, unless other pairs of spins couple more strongly.", "The magnetic order is undecided, since the lowest states are too close to rank with confidence. One of them has opposed spins and no net moment, and the values are for another.", "This is the lowest state found from six collinear starts. The list's distances and energies, per Am, are from rougher runs with fewer k-points, on the structure relaxed from parallel spins. With the full k-points, and relaxed only where that promised a gain, the best other state of short period (spins opposed in none of the pairs at 5.04 Å and all at 6.26 Å) lies 0.2 meV per Am higher. An order that turns over less often, as with two layers up and two down, or unevenly, as with one spin in four, lies closer to parallel spins, at +0.1 meV per Am with the full k-points, but isn't counted as the best other state. The gap depends on the order: in r²SCAN and on the same k-points, another state, with opposed spins and no net moment, has a gap that is 0.09 eV wider. The list leaves out further states, from +0.3 up."]}}